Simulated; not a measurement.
{"formula": "ScSnTe", "space_group": "P4/nmm", "property": "relaxed structure and formation energy", "method": {"name": "r²SCAN+rVV10", "program": "dft"}, "notes": ["A learned potential took the relaxation's first steps, and DFT finished it. No distortion of lower symmetry was looked for, except any that an order of spins or orbitals brings, so the crystal may be unstable against one.", "The values with spin–orbit coupling rest on a further run, with no atom moved. All the others leave it out.", "The hull is built from a list of measured and predicted phases of these elements, in the same method. Most of those were relaxed by a learned potential and then loosely by DFT, which in a few left the potential's cell as it was.", "In our tests the cohesive energies of 22 transition metals missed by 0.4 eV per atom on average, and a compound carries its elements' errors in proportion.", "The states at the Fermi level are averaged over about 0.1 eV.", "The formation energy is relative to hcp Sc (ferromagnetic in r²SCAN+rVV10, unlike the real metal; the moments lower that metal by about 40 meV per Sc atom), grey Sn and trigonal Te.", "Our list of phases has no other structure of this formula, so none was compared."], "values": {"formation_energy_eV_per_atom": -0.897, "energy_above_hull_meV_per_atom": 83, "cohesive_energy_eV_per_atom": 4.29, "band_gap_eV": 0.0, "states_at_fermi_level_per_eV_per_atom": 0.47, "unenhanced_sommerfeld_coefficient_mJ_per_K2_per_mol_of_atoms": 1.1, "density_g_per_cm3": 6.47, "volume_Å3_per_atom": 24.9, "magnetic_order": "none", "formation_energy_with_spin_orbit_eV_per_atom": -0.895, "band_gap_with_spin_orbit_eV": 0.0, "states_at_fermi_level_with_spin_orbit_per_eV_per_atom": 0.47, "dimensions_of_bonding": 3, "is_polar": false, "nearest_neighbours_Å": {"Sn–Sn": 2.88, "Sc–Te": 3.01}, "neighbours": {"Sc": "5 Te (4 at 3.01 and 1 at 3.10 Å) and 4 Sn at 3.23 Å", "Sn": "4 Sn at 2.88 Å and 4 Sc at 3.23 Å", "Te": "5 Sc (4 at 3.01 and 1 at 3.10 Å) [TeSc₅ square pyramid]"}, "lowest_mixture_of_other_formulas": [{"formula": "Sc3Te4", "space_group": "Pbam", "share_of_atoms": 0.583, "formation_energy_eV_per_atom": -1.455, "structure_is_by_analogy": true}, {"formula": "ScSn2", "space_group": "I4_1/amd", "share_of_atoms": 0.25, "formation_energy_eV_per_atom": -0.526, "structure_is_from": "the Materials Project"}, {"formula": "Sn", "share_of_atoms": 0.167}], "energy_above_that_mixture_meV_per_atom": 83}, "structure": {"origin_choice": 2, "cell": {"a": 4.076, "c": 8.995}, "sites": [["Sc", "2c", 0.25, 0.25, 0.2788], ["Sn", "2a", 0.75, 0.25, 0], ["Te", "2c", 0.25, 0.25, 0.6234]], "relaxed_in": "r²SCAN+rVV10", "before_relaxation": {"source": "a calculated one from the Alexandria database", "space_group": "P4/nmm", "origin_choice": 2, "cell": {"a": 4.119, "c": 8.962}, "sites": [["Sc", "2c", 0.25, 0.25, 0.2778], ["Sn", "2a", 0.75, 0.25, 0], ["Te", "2c", 0.25, 0.25, 0.6249]]}}, "notes_on_the_results": {"notes": ["Through its 5 Te, Sc shares edges with 8 Sc, and corners with 4 Sc (Sc–Te–Sc 146°). That count leaves out Sn.", "No lower state came from starting with parallel or opposed spins."], "on_the_method": {"known_error": "On compounds with a large volume per atom in our tests, it missed measured formation enthalpies by 0.06 eV per atom and volumes by 1.7% on average. Its competing phases and elements may have used any of our builds. Put on one zero, their energies agreed within 0.13 meV per atom in nine of ten, but about one magnetic run in fifty ended in another state."}}, "run_times": {"relaxation_and_ground_state": ["The learned potential PET-MAD, first guess at the structure, which DFT may not use (6 atoms): 15 s on 4 vCPUs (AMD EPYC).", "r²SCAN+rVV10 single point, 10 runs: from 8 s (6 atoms, 216 k-points, light settings) to 20 s (12 atoms, 128 k-points, spin-polarised, light settings) on 4 vCPUs (AMD EPYC), summing to 2.1 min.", "r²SCAN+rVV10 single point, 2 runs (12 atoms, 108 k-points, spin-polarised, light settings): 8 to 9 s each on 16 vCPUs (AMD EPYC).", "r²SCAN+rVV10 relaxation (6 atoms, 294 k-points, 5 steps): 18 s on 4 vCPUs (AMD EPYC).", "r²SCAN+rVV10 relaxation (6 atoms, 576 k-points, 4 steps): 9 s on 16 vCPUs (AMD EPYC).", "r²SCAN+rVV10 single point with band energies (6 atoms, 294 k-points, bands at 148 k-points): 7 s on 16 vCPUs (AMD EPYC).", "r²SCAN+rVV10 single point with density of states (6 atoms, 128 k-points, 1,024-point k-mesh for the density of states): 16 s on 4 vCPUs (AMD EPYC).", "r²SCAN+rVV10+SOC single point with density of states (6 atoms, 128 k-points, 1,024-point k-mesh for the density of states): 15 s on 16 vCPUs (AMD EPYC).", "Together these used 25 vCPU-minutes."]}}